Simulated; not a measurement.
{"material": "amorphous Hf₅₅La₃₆Ta₉ oxide", "nominal_atomic_percent": {"Hf": 19.2, "La": 12.57, "O": 65.1, "Ta": 3.14}, "how_its_cells_were_made": "The learned potential PET-MAD-S 1.6 cooled 6 melts of about 102 atoms (starting temperature 4100 to 4500 K) at 91 to 99 K/ps, with its pressure corrected to DFT's, to 45% of their starting temperature, and then to 300 K in a few ps. VASP, in r²SCAN+rVV10 without spin, then relaxed each glass's atoms and volume at 0 K. Springs kept the hot anions from pairing. So fast a quench leaves more disorder than a real glass has, and the composition may really crystallise or unmix.", "cell": "Number 2 of 6. One cell's values scatter about the glass's.", "atoms_in_the_cell": {"Hf": 20, "La": 13, "O": 67, "Ta": 3}, "structure": {"method": "A learned potential's quench, last relaxed in r²SCAN+rVV10 by our DFT code.", "cubic_cell_side_angstrom": 11.209, "positions_angstrom": {"Hf": [[3.08, 1.37, 5.26], [1.91, 9.47, 5.47], [7.53, 8.16, 0.71], [3.04, 6.59, 4.79], [7.88, 0.2, 1.62], [7.72, 10.08, 8.26], [10.32, 1.89, 3.48], [4.83, 9.86, 6.68], [4.17, 7.42, 0.31], [1.94, 3.57, 2.27], [2.15, 7.8, 8.9], [2.93, 4.73, 10.17], [6.48, 4.25, 10.37], [5.33, 3.93, 5.21], [8.3, 4.41, 2.19], [8.16, 6.97, 8.67], [5.07, 6.73, 7.85], [5.32, 5.37, 2.24], [2.06, 0.31, 2.14], [5.37, 2.19, 2.16]], "La": [[4.84, 9.86, 3.21], [5.15, 10.64, 10.75], [10.14, 9.96, 10.38], [7.12, 7.18, 4.74], [10.99, 6.01, 3.5], [10.48, 7.77, 6.4], [7.27, 0.87, 5.19], [4.96, 2.0, 8.15], [10.62, 5.41, 10.58], [1.55, 1.37, 10.01], [10.64, 0.54, 6.96], [1.57, 4.18, 6.93], [8.85, 4.36, 6.36]], "O": [[8.76, 5.15, 4.06], [4.71, 3.65, 9.79], [5.96, 5.66, 6.38], [4.77, 5.74, 4.17], [8.59, 3.84, 11.04], [6.44, 3.86, 1.15], [3.04, 8.86, 10.46], [9.28, 8.69, 8.35], [1.04, 10.59, 0.46], [7.21, 6.38, 1.91], [10.45, 2.73, 9.21], [1.62, 1.93, 1.06], [3.75, 0.8, 9.68], [9.86, 5.52, 1.55], [9.38, 8.17, 4.14], [1.27, 7.61, 4.75], [4.98, 0.54, 5.93], [0.27, 11.07, 8.9], [2.06, 5.14, 3.74], [8.68, 2.38, 2.47], [9.41, 5.47, 8.55], [8.91, 11.15, 3.51], [6.57, 9.78, 1.62], [6.51, 1.22, 0.51], [7.71, 9.88, 10.37], [1.57, 4.41, 0.36], [8.75, 0.59, 8.81], [4.8, 7.44, 2.23], [10.95, 5.39, 5.95], [3.22, 6.03, 6.65], [2.08, 1.98, 3.54], [4.08, 0.7, 1.71], [1.24, 8.6, 7.32], [0.56, 8.12, 10.36], [2.67, 10.81, 4.07], [8.75, 7.24, 10.61], [2.25, 6.94, 0.97], [9.62, 2.13, 5.33], [6.18, 9.39, 5.19], [4.67, 2.28, 4.12], [4.68, 5.51, 0.28], [6.47, 4.02, 3.47], [2.34, 3.31, 8.91], [8.41, 6.74, 6.53], [9.35, 0.96, 0.22], [6.55, 8.21, 7.8], [9.1, 9.53, 1.54], [6.47, 0.71, 3.06], [6.75, 2.98, 6.23], [3.91, 8.43, 7.84], [8.51, 10.63, 6.51], [11.13, 9.97, 5.12], [1.34, 1.89, 6.25], [7.18, 2.76, 9.18], [5.87, 8.14, 10.84], [2.98, 9.51, 1.75], [1.43, 5.85, 9.06], [5.83, 10.82, 8.24], [3.96, 3.75, 2.04], [3.77, 3.14, 6.34], [3.73, 8.53, 5.1], [11.17, 3.58, 2.98], [6.5, 5.86, 9.15], [2.88, 10.77, 6.65], [3.79, 6.51, 9.45], [0.25, 8.59, 2.27], [0.09, 0.16, 2.88]], "Ta": [[10.17, 9.69, 3.29], [1.51, 8.68, 0.79], [8.89, 2.15, 10.01]]}}, "density": {"method": "The volume that VASP's r²SCAN+rVV10 gave after the learned potential's quench.", "known_error": "It was 4% from the measured density (root mean square) in 45 oxide glasses and dense films.", "g_per_cm3": 8.24}, "thermal_conductivity": {"method": "Calculated by the harmonic theory of Allen and Feldman, in r²SCAN+rVV10 without spin, by our plane-wave PAW DFT code. That relaxed the cell's atoms again at its volume, to 0.003 eV/Å, and found its force constants by perturbation theory, at 500 eV and Γ. They were interpolated to 4×4×4 wavevectors, with the long-ranged forces of the Born charges. A mode's diffusivity sums its couplings to the others by the heat flux, and we gave that sum's delta function a Gaussian's standard deviation of 0.96 meV, which is four spacings of the lower half of the modes. The modes have Bose–Einstein statistics, and the structure is frozen at every temperature. Anharmonicity, the long free paths of sound waves, any electrons' heat and a film's interfaces are left out.", "known_error": "It usually reads low, and it failed its check on films. For about 55 bulk oxide glasses at room temperature, it gave a median 0.8 of the measured value, and 0.65 to 1.1 for eight in ten. About a quarter of those were measured as diffusivities, which we multiplied by our own heat capacities. For 19 oxide and nitride films the median was 0.8 too, but that range was 0.5 to 1.6, and it predicted the changes between one laboratory's films no better than assuming none. In–Zn and In–Ga–Zn oxides read 0.45 to 0.75, and no oxide of Hf or Zr could be checked. Other temperatures are nearly unchecked, and the cold values can be much lower still, as Si₃N₄'s was at 100 K.", "at_300_k_w_per_m_k": 0.813, "along_x_y_and_z_at_300_k_w_per_m_k": [0.875, 0.819, 0.745], "by_temperature_w_per_m_k": {"100 K": 0.43, "150 K": 0.578, "200 K": 0.686, "250 K": 0.761, "300 K": 0.813, "400 K": 0.876, "500 K": 0.911, "600 K": 0.931}}, "dielectric_response": {"method": "Perturbation theory in r²SCAN+rVV10 by our DFT code, on a shifted 2×2×2 mesh, with the ions' part from the harmonic modes at Γ. One soft mode can dominate that part in a cell.", "known_error": "These weren't themselves checked against measurements. In 356 oxide cells both constants were a median 2% above those of a method in VASP, whose static constant erred by about 25% against measured oxides. That one was 1.6 to 1.8 times too high for five of nine films with much La or Zr, and only 0.4 to 0.6 of the four highest measured constants, those of Nb₂O₅, SrTa₂O₆, LaLuO₃ and a bismuth borate.", "electronic_dielectric_constant": 4.37, "static_dielectric_constant": 26.6, "mean_born_charges_e": {"Hf": 4.87, "La": 4.27, "O": -2.54, "Ta": 5.9}}, "run_times": ["r²SCAN+rVV10 relaxation, perturbation theory with a field and Allen–Feldman sums in our DFT code (103 atoms): 973 s on 16 vCPUs (AMD EPYC)."]}